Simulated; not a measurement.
{"formula": "CrPd2", "space_group": "Pnma", "property": "relaxed structure and formation energy", "method": {"name": "r²SCAN", "program": "dft", "known_error": "On magnetic metals in our tests, it missed measured formation enthalpies by 0.08 eV per atom and volumes by 2% on average. Its competing phases and elements may have used any of our builds. Put on one zero, their energies agreed within 0.13 meV per atom in nine of ten, but about one magnetic run in fifty ended in another state."}, "notes": ["A learned potential took the relaxation's first steps, and DFT finished it. No distortion of lower symmetry was looked for, except any that an order of spins or orbitals brings, so the crystal may be unstable against one.", "The hull is built from a list of measured and predicted phases of these elements, in the same method. Most of those were relaxed by a learned potential and then loosely by DFT, which in a few left the potential's cell as it was.", "In our tests the cohesive energies of 22 transition metals missed by 0.4 eV per atom on average, and a compound carries its elements' errors in proportion.", "The states at the Fermi level are averaged over about 0.1 eV.", "A label such as Pd1 counts that element's sites, in the structure's order.", "r²SCAN puts the magnetic metals Cr, Fe and Co too low in energy beside many of their compounds, so one that has been made can seem unstable, most of all where that element is among its competing phases. In our tests, the formation energies of CoSb, Co₂P, Zr₂Co, HfCo₂, FeGe, FeSi and Cr₃Si lay about 0.1 to 0.2 eV per atom above measured ones, but those of Pt's alloys with Cr or Fe (CrPt₃, FePt, FePt₃ and Fe₃Pt) lay about as far below.", "r²SCAN can give a metal moments that are too large, or that the real one lacks, and can choose the wrong order.", "r²SCAN's large moments on Cr made several metals' volumes over 5% too large in our tests."], "caution": "Some of these results are doubtful; see the notes after them.", "values": {"formation_energy_eV_per_atom": -0.159, "energy_above_hull_meV_per_atom": 0, "cohesive_energy_eV_per_atom": 4.05, "band_gap_eV": 0.0, "states_at_fermi_level_per_eV_per_atom": 1.0, "unenhanced_sommerfeld_coefficient_mJ_per_K2_per_mol_of_atoms": 2.36, "density_g_per_cm3": 9.93, "volume_Å3_per_atom": 14.76, "magnetic_order": "antiferromagnetic", "kind_of_order_is_decided_in_this_method": true, "net_moment_μB_per_formula_unit": 0.0, "dimensions_of_bonding": 3, "is_polar": false, "nearest_neighbours_Å": {"Cr–Pd": 2.68}, "neighbours": {"Cr": "10 Pd at 2.68 to 2.79 Å and 2 Cr at 2.93 Å [cuboctahedron]", "Pd1": "5 Cr (2 at 2.68, 1 at 2.72 and 2 at 2.79 Å) and 7 Pd (2 at 2.74, 3 at 2.77 and 2 at 2.81 Å) [cuboctahedron]", "Pd2": "5 Cr at 2.69 to 2.75 Å and 7 Pd (3 at 2.77 and 4 at 2.81 Å) [cuboctahedron]"}, "lowest_mixture_of_other_formulas": [{"formula": "Cr3Pd7", "space_group": "C2/m", "share_of_atoms": 0.833, "formation_energy_eV_per_atom": -0.159, "structure_is_from": "Alexandria"}, {"formula": "CrPd", "space_group": "P4/mmm", "share_of_atoms": 0.167, "formation_energy_eV_per_atom": -0.149, "structure_is_by_analogy": true}], "energy_above_that_mixture_meV_per_atom": -1}, "structure": {"cell": {"a": 5.467, "b": 3.963, "c": 8.175}, "sites": [["Cr", "4c", 0.1429, 0.25, 0.0915], ["Pd", "4c", 0.1014, 0.25, 0.7596], ["Pd", "4c", 0.1407, 0.25, 0.4223]], "relaxed_in": "r²SCAN", "before_relaxation": {"source": "a guess, made by putting other elements into another crystal's structure, and relaxing or resizing it with learned potentials", "space_group": "Pnma", "cell": {"a": 5.476, "b": 4, "c": 8.167}, "sites": [["Cr", "4c", 0.1486, 0.25, 0.0936], ["Pd", "4c", 0.0875, 0.25, 0.7637], ["Pd", "4c", 0.1456, 0.25, 0.4233]]}}, "notes_on_the_results": {"notes": ["The formation energy is relative to antiferromagnetic bcc Cr and fcc Pd (ferromagnetic in r²SCAN, unlike the real metal; the moments lower that metal by about 10 meV per Pd atom).", "Learned potentials relaxed some other structures of this formula and put them higher, and DFT didn't calculate them, so one may still be lower. The nearest is in space group Immm, and is estimated to lie about 45 meV per atom higher.", "The relaxed crystal is itself among the listed phases, one built by analogy with a form of MnPd₂.", "In its magnetic order, a distortion shifts atoms by up to 0.02 Å, which is averaged out in the structure that is given."]}, "run_times": {"relaxation_and_ground_state": ["The learned potential PET-OMat, first guess at the structure, which DFT may not use (12 atoms): 8 s on 4 vCPUs (AMD EPYC).", "r²SCAN single point (12 atoms, 48 k-points, spin-polarised): 24 s on 4 vCPUs (Intel Xeon).", "r²SCAN single point, 17 runs (spin-polarised): from 8 s (12 atoms, 240 k-points, light settings) to 93 s (24 atoms, 250 k-points) on 16 vCPUs, summing to 9.2 min.", "r²SCAN relaxation, 2 runs (spin-polarised): 14 s (12 atoms, 210 k-points, 7 steps) and 44 s (24 atoms, 120 k-points, 6 steps) on 16 vCPUs.", "r²SCAN single point with band energies (24 atoms, 250 k-points, bands at 208 k-points, spin-polarised): 77 s on 16 vCPUs (AMD EPYC).", "Together these used 3.1 vCPU-hours."]}}